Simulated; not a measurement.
{"formula": "K4CdPd3O8", "space_group": "C2/m", "property": "effective masses", "method": {"name": "r²SCAN without spin–orbit coupling or phonons, as the bare bands' conductivity masses, averaged over each edge's carriers at 300 K", "program": "The DFT code and BoltzTraP2 26.3.1"}, "notes": ["A carrier's mass is the harmonic mean over directions.", "The distance to the next band is the least at one k-point, among the states within 0.1 eV of the edge.", "The calculated cell is nearly 2 copies of a smaller one. That folds the bands, so the next band can be the same one, brought from another wavevector.", "The remaining notes are on the crystal's structure and ground state.", "The gap of an oxide of Zn, Cd, In or tetravalent Sn in r²SCAN is often half the real one."], "caution": "Some of these results are doubtful; see the notes after them.", "values": {"electron_mass_mₑ": 1.8, "electron_masses_by_direction_mₑ": {"at 5° from [10−1]": 1.2, "along b": 2.0, "at 25° from the normal to the ab plane": 2.8}, "electron_density_of_states_mass_mₑ": 1.8, "effective_density_of_conduction_states_at_300_K_per_cm3": 5.9e+19, "distance_to_the_next_conduction_band_eV": 0.25, "hole_mass_mₑ": 2.0, "hole_masses_by_direction_mₑ": {"at 9° from the normal to the bc plane": 1.0, "along b": 2.9, "at 9° from c": 5.1}, "hole_density_of_states_mass_mₑ": 2.3, "effective_density_of_valence_states_at_300_K_per_cm3": 8.6e+19, "distance_to_the_next_valence_band_eV": 0.29}, "structure": {"cell": {"a": 12.216, "b": 6.338, "c": 6.737, "beta": 120.95}, "sites": [["K", "2a", 0, 0, 0], ["K", "2b", 0, 0.5, 0], ["K", "4e", 0.25, 0.25, 0], ["Cd", "2c", 0, 0, 0.5], ["Pd", "2d", 0, 0.5, 0.5], ["Pd", "4f", 0.25, 0.25, 0.5], ["O", "4i", 0.2313, 0, 0.2936], ["O", "4i", 0.2454, 0, 0.6907], ["O", "8j", 0.0548, 0.2709, 0.357]], "relaxed_in": "r²SCAN", "starting_structure": "a calculated one from the Alexandria database"}, "ground_state": {"method": "r²SCAN", "program": "dft", "energy_above_hull_meV_per_atom": 37, "magnetic_order": "none"}, "notes_on_the_results": {"notes": ["The gap of these bands, 0.76 eV, is well under HSE06's with spin–orbit coupling, 1.90, so their edges may be other states than the real ones, or have other shapes."], "on_the_method": {"known_error": "These bands' gap is far from HSE06's, which our tests don't cover, and a light band's mass can then be off by a factor of two or more."}}, "run_times": {"this_property": ["r²SCAN single point with band energies, 6 runs (16 atoms, 120 k-points): from 10 s (bands at 72 k-points) to 36 s (bands at 297 k-points) on 16 vCPUs (Intel Xeon), summing to 2.2 min.", "BoltzTraP2, band interpolation and Boltzmann transport (16 atoms, 5 bands, 616 irreducible k-points): 37 s on 4 vCPUs (AMD EPYC).", "Together these used 38 vCPU-minutes."]}}